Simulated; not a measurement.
{"formula": "CdRh2O4", "space_group": "Fd-3m", "property": "infrared spectrum", "method": {"name": "r²SCAN, from the harmonic vibrations at Γ and the Born charges", "program": "dft", "known_error": "In our tests of r²SCAN on 200 measured infrared and Raman lines of 41 crystals, half of the frequencies were within 1.6% and nine in ten within 7%, soft ones worst, but no intensity was compared with a measurement."}, "notes": ["By symmetry, the optical modes are A1g + Eg + 3T2g, seen in Raman spectra alone; 4T1u, seen in infrared spectra alone; and 2A2u + 2Eu + T1g + 2T2u, seen in neither.", "Only a few kinds of bond are examined in naming a mode's motion, so it may also stretch others.", "The lines are at their harmonic, transverse frequencies. Stability away from Γ wasn't calculated. Intensities are areas, averaged over directions and for a mole of the formula as it's written. A relative one has the largest as 100, and is null where symmetry forbids the line. Only the main shares of the kinetic energy are given.", "The remaining notes are on the crystal's structure and ground state.", "The gap of an oxide of Zn, Cd, In or tetravalent Sn in r²SCAN is often half the real one."], "values": {"infrared_active_lines": 4, "strongest_line_cm-1": 519, "its_intensity_km_per_mol": 2810, "total_intensity_km_per_mol": 3458, "highest_polar_longitudinal_frequency_cm-1": 622, "lines": [{"frequency_cm-1": 122, "symmetry": "T2g", "relative_intensity": null, "raman_active": true, "kinetic_energy": "Cd 97%"}, {"frequency_cm-1": 138, "symmetry": "T1u", "relative_intensity": 4, "raman_active": false, "kinetic_energy": "Cd 65%, Rh 28%"}, {"frequency_cm-1": 176, "symmetry": "T2u", "relative_intensity": null, "raman_active": false, "kinetic_energy": "Rh 84%, O 16%"}, {"frequency_cm-1": 280, "symmetry": "Eu", "relative_intensity": null, "raman_active": false, "kinetic_energy": "Rh 98%"}, {"frequency_cm-1": 296, "symmetry": "T1u", "relative_intensity": 3, "raman_active": false, "kinetic_energy": "Rh 90%"}, {"frequency_cm-1": 370, "symmetry": "A2u", "relative_intensity": null, "raman_active": false, "kinetic_energy": "Rh 100%"}, {"frequency_cm-1": 445, "symmetry": "Eu", "relative_intensity": null, "raman_active": false, "kinetic_energy": "O 98%", "motion": "stretches Rh–O"}, {"frequency_cm-1": 462, "symmetry": "T2u", "relative_intensity": null, "raman_active": false, "kinetic_energy": "O 84%, Rh 16%", "motion": "stretches Rh–O"}, {"frequency_cm-1": 466, "symmetry": "T1g", "relative_intensity": null, "raman_active": false, "kinetic_energy": "O 100%", "motion": "stretches Rh–O"}, {"frequency_cm-1": 478, "symmetry": "Eg", "relative_intensity": null, "raman_active": true, "kinetic_energy": "O 100%", "motion": "stretches Rh–O"}, {"frequency_cm-1": 492, "symmetry": "T2g", "relative_intensity": null, "raman_active": true, "kinetic_energy": "O 98%", "motion": "stretches Rh–O"}, {"frequency_cm-1": 519, "symmetry": "T1u", "relative_intensity": 100, "raman_active": false, "kinetic_energy": "O 79%, Rh 21%", "motion": "stretches Rh–O"}, {"frequency_cm-1": 550, "symmetry": "T2g", "relative_intensity": null, "raman_active": true, "kinetic_energy": "O 99%", "motion": "stretches Rh–O and Cd–O"}, {"frequency_cm-1": 593, "symmetry": "T1u", "relative_intensity": 17, "raman_active": false, "kinetic_energy": "O 92%", "motion": "stretches Cd–O and Rh–O"}, {"frequency_cm-1": 620, "symmetry": "A2u", "relative_intensity": null, "raman_active": false, "kinetic_energy": "O 100%", "motion": "stretches Cd–O and Rh–O"}, {"frequency_cm-1": 623, "symmetry": "A1g", "relative_intensity": null, "raman_active": true, "kinetic_energy": "O 100%", "motion": "stretches Cd–O and Rh–O"}]}, "structure": {"origin_choice": 2, "cell": {"a": 8.795}, "sites": [["Cd", "8a", 0.125, 0.125, 0.125], ["Rh", "16d", 0.5, 0.5, 0.5], ["O", "32e", 0.2679, 0.2679, 0.2679]], "relaxed_in": "r²SCAN", "starting_structure": "a measured one from the Crystallography Open Database"}, "ground_state": {"method": "r²SCAN", "program": "dft", "energy_above_hull_meV_per_atom": 0, "magnetic_order": "none"}, "notes_on_the_results": {"notes": ["The Born charges, as means over directions and each element's atoms, are 2.46 for Cd, 2.67 for Rh and −1.95 for O. A line's dipole needn't follow from the mean Born charges, since their principal values run from 1.78 to 4.44 for Rh. A flat surface's strongest phonon polariton, at which the permittivity is −1, lies at 616 cm⁻¹, and most of its motion is that of lines of higher frequency than the one at 519 cm⁻¹."]}, "run_times": {"this_property": ["r²SCAN DFPT Γ-point phonons, permittivity and Born charges with their ground state (14 atoms, 5×5×5 k-mesh, further k-points of its own for the field's response): 44 s on 16 vCPUs (AMD EPYC)."]}}